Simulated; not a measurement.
{"formula": "NaNpO(PO4)", "space_group": "C2/c", "property": "relaxed structure and formation energy", "method": {"name": "r²SCAN+U (U = 1 eV on Np)", "program": "dft", "known_error": "On 18 oxides and halides of Np and Pu in our tests, each left out of the fit of its elements' energies, it missed measured formation enthalpies by 0.04 eV per atom on average, but, partly against estimated enthalpies, it put some halides 0.05 to 0.27 too low."}, "notes": ["A learned potential took the relaxation's first steps, and DFT finished it. No distortion of lower symmetry was looked for, except any that an order of spins or orbitals brings, so the crystal may be unstable against one.", "The values with spin–orbit coupling rest on a further run, with no atom moved and the spins started along c. All the others leave it out.", "The hull is built from a list of measured and predicted phases of these elements, in the same method. Most of those were relaxed by a learned potential and then loosely by DFT, which in a few left the potential's cell as it was.", "The energies of the metals with a U, and of O₂, F₂ and Cl₂, each have a shift that is fitted to measured formation enthalpies.", "A label such as O1 counts that element's sites, in the structure's order.", "The formation energy is relative to bcc Na, Np's fitted energy, black P (measured enthalpies usually start from red P or else from white P, which lies higher) and O₂'s fitted energy.", "Our list of phases has no other structure of this formula, so none was compared.", "The moments on neptunium are the spins alone, without the orbital moment, which opposes the spin and is usually as large or larger. The real moments on neptunium, and their order, may be quite different, or they may vanish.", "Neptunium has no stable isotope, so this crystal is radioactive.", "The formation energy isn't corrected for spin–orbit coupling.", "In our tests on NpO₂ and PuO₂, the gap in r²SCAN+U was 0.9 to 1.4 eV too narrow (against the measured gaps in McCleskey et al., J. Appl. Phys. 113, 013515, 2013).", "r²SCAN+U can choose the wrong magnetic order, or give one to a crystal that really has none."], "caution": "Some of these results are doubtful; see the notes after them.", "values": {"formation_energy_eV_per_atom": -2.932, "energy_above_hull_meV_per_atom": 22, "band_gap_eV": 1.91, "gap_is_direct": false, "least_direct_gap_eV": 1.99, "density_g_per_cm3": 5.32, "volume_Å3_per_atom": 14.48, "magnetic_order": "ferromagnetic", "kind_of_order_is_decided_in_this_method": false, "net_moment_μB_per_formula_unit": 3.0, "band_gap_with_spin_orbit_eV": 1.85, "dimensions_of_bonding": 3, "is_polar": false, "nearest_neighbours_Å": {"P–O": 1.54, "Np–O": 2.11, "Na–O": 2.25}, "neighbours": {"Na": "7 O (3 at 2.25 to 2.41 and 4 at 2.77 to 3.02 Å) [2 more O at 3.55 Å]", "Np": "6 O (2 at 2.11, 2 at 2.31 and 2 at 2.33 Å) [NpO₆ octahedron, uneven bonds]", "P": "4 O (2 at 1.54 and 2 at 1.55 Å)", "O1": "2 Np at 2.11 Å and 1 Na at 2.25 Å", "O2": "1 P at 1.55 Å, 1 Np at 2.33 Å and 2 Na at 2.77 and 3.02 Å", "O3": "1 P at 1.54 Å, 1 Np at 2.31 Å and 1 Na at 2.41 Å"}, "shortest_distances_of_other_pairs_Å": {"Na–P": 3.0, "Na–Np": 3.62, "Np–Np": 3.89}, "lowest_mixture_of_other_formulas": [{"formula": "Na4P2O7", "space_group": "P2_12_12_1", "share_of_atoms": 0.406, "formation_energy_eV_per_atom": -2.502, "structure_is_from": "the Materials Project"}, {"formula": "Np2O(PO4)2", "space_group": "Cmce", "share_of_atoms": 0.406, "formation_energy_eV_per_atom": -3.08, "structure_is_by_analogy": true}, {"formula": "NpO2", "space_group": "Fm-3m", "share_of_atoms": 0.188, "formation_energy_eV_per_atom": -3.662, "structure_is_from": "the Materials Project"}], "energy_above_that_mixture_meV_per_atom": 22}, "structure": {"cell": {"a": 7.208, "b": 9.028, "c": 7.79, "beta": 113.87}, "sites": [["Na", "4e", 0, 0.3384, 0.25], ["Np", "4a", 0, 0, 0], ["P", "4e", 0, 0.6707, 0.25], ["O", "4e", 0, 0.0895, 0.25], ["O", "8f", 0.0938, 0.2303, 0.6438], ["O", "8f", 0.1621, 0.432, 0.8901]], "relaxed_in": "r²SCAN+U (U = 1 eV on Np)", "before_relaxation": {"source": "a calculated one from the Alexandria database", "space_group": "C2/c", "cell": {"a": 7.334, "b": 9.091, "c": 7.817, "beta": 113.94}, "sites": [["Na", "4e", 0, 0.3357, 0.25], ["Np", "4a", 0, 0, 0], ["P", "4e", 0, 0.6684, 0.25], ["O", "4e", 0, 0.0843, 0.25], ["O", "8f", 0.0819, 0.2331, 0.6335], ["O", "8f", 0.1665, 0.4348, 0.8835]]}}, "notes_on_the_results": {"notes": ["Through its 7 O, Na shares edges with 2 Na, 4 Np and 1 P, and corners with 4 P. Through its 6 O, Np shares edges with 4 Na, and corners with 2 Np (Np–O–Np 135°) and 4 P. Through its 4 O, P shares an edge with 1 Na, and corners with 4 Na and 4 Np.", "The magnetic order is undecided, since the lowest states are too close to rank with confidence.", "The gap depends on the order: in r²SCAN+U and on the same k-points, another state, with opposed spins and no net moment, has a gap that is 0.06 eV wider.", "Occupations of the f shells' natural orbitals, out of 1 for each spin, with U = 1 eV on Np: Np, majority 1.00, 0.99 × 2, 0.22, 0.10, 0.09, 0.00 and minority 0.16, 0.08 × 2, 0.04, 0.03, 0.02, 0.00. These 5f orbitals are found without spin–orbit coupling, which would mix them, so the real states are combinations of them.", "The electrons with a U may settle in several states, and this is the lowest that a search found in this cell.", "The band gap is indirect, from the zone-boundary point k = (0, 1, 0) to Γ. Both edges of the gap belong to the majority spin. The least direct gap within one spin lies at the zone-boundary point k = (0, 1, 0). Here k is in the reciprocal axes of the conventional cell."]}, "run_times": {"relaxation_and_ground_state": ["The learned potential PET-OMat, first guess at the structure, which DFT may not use (16 atoms): 10 s on 4 vCPUs (Intel Xeon).", "r²SCAN+U single point, 10 runs (16 atoms): from 26 s (24 k-points, spin-polarised, light settings) to 3.1 min (45 k-points, spin-polarised) on 4 vCPUs (Intel Xeon), summing to 13 min.", "r²SCAN+U single point, 12 runs (spin-polarised): from 14 s (16 atoms, 45 k-points, light settings) to 4.1 min (32 atoms, 96 k-points) on 16 vCPUs, summing to 14 min.", "r²SCAN+U search for the lowest filling of the orbitals, 2 runs (16 atoms, 12 k-points, spin-polarised, light settings): 35 to 82 s each on 4 vCPUs (Intel Xeon).", "r²SCAN+U relaxation (16 atoms, 45 k-points, spin-polarised, 10 steps): 50 s on 16 vCPUs (AMD EPYC).", "r²SCAN+U single point with band energies, 3 runs (16 atoms, 192 k-points, spin-polarised): from 68 s (bands at 15 k-points) to 79 s (bands at 107 k-points) on 16 vCPUs (Intel Xeon), summing to 3.7 min.", "r²SCAN+U single point with band energies (16 atoms, 30 k-points, bands at 14 k-points, spin-polarised): 97 s on 4 vCPUs (Intel Xeon).", "r²SCAN+U+SOC single point with band energies (16 atoms, 30 k-points, bands at 14 k-points): 1.8 min on 16 vCPUs (Intel Xeon).", "Together these used 6.5 vCPU-hours."]}}